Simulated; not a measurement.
{"formula": "Ba6Zn7F26", "space_group": "C2/m", "property": "Raman spectrum", "method": {"name": "harmonic modes at Γ, from force constants, Born charges and Raman tensors by perturbation theory in r²SCAN, with Placzek's formula for a powder's areas at 532 nm and 300 K, off resonance", "program": "The DFT code, with our own scripts for the modes, their symmetries and their areas", "known_error": "In our tests on 40 insulators, half of 110 measured Raman lines were met within 1.4%, and nine in ten within 7%; none of those crystals had an imaginary mode at Γ."}, "notes": ["Strongest means of largest area. Widths aren't calculated, and a narrow line may stand taller.", "A mode whose frequency is imaginary or zero has no Raman strength.", "Only a few kinds of bond are examined in naming a mode's motion, so it may also stretch others.", "A negative frequency is an imaginary one.", "Wavevectors q are in the reciprocal axes of the conventional cell.", "The remaining notes are on the crystal's structure and ground state.", "The gap of a halide in r²SCAN is typically 25 to 35% too narrow, by our tests."], "caution": "Some of these results are doubtful; see the notes after them.", "values": {"lines_allowed_by_symmetry": 57, "strongest_line_cm-1": null, "strongest_line_percent_of_area": null, "strongest_line_efficiency_1e-9_per_cm_per_sr": null, "total_efficiency_1e-9_per_cm_per_sr": null, "lines": [{"frequency_cm-1": -41, "symmetry": "Bg", "area_percent_of_strongest": null, "kinetic_energy_and_motion": "F 90%"}, {"frequency_cm-1": 40, "symmetry": "Ag", "area_percent_of_strongest": null, "kinetic_energy_and_motion": "Ba 41%, F 39%, Zn 20%"}, {"frequency_cm-1": 57, "symmetry": "Ag", "area_percent_of_strongest": null, "kinetic_energy_and_motion": "Ba 74%, F 22%"}, {"frequency_cm-1": 59, "symmetry": "Bg", "area_percent_of_strongest": null, "kinetic_energy_and_motion": "Ba 47%, F 45%"}, {"frequency_cm-1": 71, "symmetry": "Ag", "area_percent_of_strongest": null, "kinetic_energy_and_motion": "Ba 51%, F 44%"}, {"frequency_cm-1": 73, "symmetry": "Bg", "area_percent_of_strongest": null, "kinetic_energy_and_motion": "Ba 77%, F 17%"}, {"frequency_cm-1": 81, "symmetry": "Bg", "area_percent_of_strongest": null, "kinetic_energy_and_motion": "Ba 76%, F 18%"}, {"frequency_cm-1": 87, "symmetry": "Ag", "area_percent_of_strongest": null, "kinetic_energy_and_motion": "Ba 75%, F 21%"}, {"frequency_cm-1": 92, "symmetry": "Bg", "area_percent_of_strongest": null, "kinetic_energy_and_motion": "F 64%, Ba 19%, Zn 17%"}, {"frequency_cm-1": 98, "symmetry": "Ag", "area_percent_of_strongest": null, "kinetic_energy_and_motion": "Ba 74%, F 15%"}, {"frequency_cm-1": 102, "symmetry": "Bg", "area_percent_of_strongest": null, "kinetic_energy_and_motion": "F 65%, Zn 28%"}, {"frequency_cm-1": 102, "symmetry": "Ag", "area_percent_of_strongest": null, "kinetic_energy_and_motion": "Ba 73%, F 20%"}, {"frequency_cm-1": 110, "symmetry": "Bg", "area_percent_of_strongest": null, "kinetic_energy_and_motion": "Zn 64%, F 24%"}, {"frequency_cm-1": 116, "symmetry": "Ag", "area_percent_of_strongest": null, "kinetic_energy_and_motion": "Ba 61%, F 31%"}, {"frequency_cm-1": 122, "symmetry": "Ag", "area_percent_of_strongest": null, "kinetic_energy_and_motion": "Ba 71%, F 15%"}, {"frequency_cm-1": 134, "symmetry": "Bg", "area_percent_of_strongest": null, "kinetic_energy_and_motion": "Zn 65%, F 34%"}, {"frequency_cm-1": 141, "symmetry": "Bg", "area_percent_of_strongest": null, "kinetic_energy_and_motion": "F 74%, Ba 19%"}, {"frequency_cm-1": 141, "symmetry": "Ag", "area_percent_of_strongest": null, "kinetic_energy_and_motion": "Zn 49%, F 46%"}, {"frequency_cm-1": 148, "symmetry": "Ag", "area_percent_of_strongest": null, "kinetic_energy_and_motion": "Zn 60%, F 21%, Ba 19%"}, {"frequency_cm-1": 153, "symmetry": "Ag", "area_percent_of_strongest": null, "kinetic_energy_and_motion": "Zn 50%, F 28%, Ba 22%"}, {"frequency_cm-1": 154, "symmetry": "Bg", "area_percent_of_strongest": null, "kinetic_energy_and_motion": "F 85%"}, {"frequency_cm-1": 157, "symmetry": "Ag", "area_percent_of_strongest": null, "kinetic_energy_and_motion": "F 72%, Zn 24%"}, {"frequency_cm-1": 160, "symmetry": "Bg", "area_percent_of_strongest": null, "kinetic_energy_and_motion": "F 62%, Zn 23%"}, {"frequency_cm-1": 167, "symmetry": "Ag", "area_percent_of_strongest": null, "kinetic_energy_and_motion": "F 85%"}, {"frequency_cm-1": 178, "symmetry": "Bg", "area_percent_of_strongest": null, "kinetic_energy_and_motion": "F 82%"}, {"frequency_cm-1": 186, "symmetry": "Ag", "area_percent_of_strongest": null, "kinetic_energy_and_motion": "F 86%"}, {"frequency_cm-1": 193, "symmetry": "Bg", "area_percent_of_strongest": null, "kinetic_energy_and_motion": "F 78%, Zn 15%"}, {"frequency_cm-1": 198, "symmetry": "Ag", "area_percent_of_strongest": null, "kinetic_energy_and_motion": "F 76%, Zn 17%"}, {"frequency_cm-1": 204, "symmetry": "Bg", "area_percent_of_strongest": null, "kinetic_energy_and_motion": "F 77%, Zn 22%"}, {"frequency_cm-1": 212, "symmetry": "Ag", "area_percent_of_strongest": null, "kinetic_energy_and_motion": "F 92%"}, {"frequency_cm-1": 215, "symmetry": "Ag", "area_percent_of_strongest": null, "kinetic_energy_and_motion": "F 92%"}, {"frequency_cm-1": 216, "symmetry": "Bg", "area_percent_of_strongest": null, "kinetic_energy_and_motion": "F 97%"}, {"frequency_cm-1": 230, "symmetry": "Bg", "area_percent_of_strongest": null, "kinetic_energy_and_motion": "F 90%"}, {"frequency_cm-1": 233, "symmetry": "Ag", "area_percent_of_strongest": null, "kinetic_energy_and_motion": "F 74%, Zn 25%"}, {"frequency_cm-1": 236, "symmetry": "Ag", "area_percent_of_strongest": null, "kinetic_energy_and_motion": "F 71%, Zn 28%"}, {"frequency_cm-1": 237, "symmetry": "Bg", "area_percent_of_strongest": null, "kinetic_energy_and_motion": "F 99%; stretches Zn–F"}, {"frequency_cm-1": 251, "symmetry": "Ag", "area_percent_of_strongest": null, "kinetic_energy_and_motion": "F 75%, Zn 25%"}, {"frequency_cm-1": 252, "symmetry": "Bg", "area_percent_of_strongest": null, "kinetic_energy_and_motion": "F 90%"}, {"frequency_cm-1": 255, "symmetry": "Ag", "area_percent_of_strongest": null, "kinetic_energy_and_motion": "F 92%"}, {"frequency_cm-1": 280, "symmetry": "Bg", "area_percent_of_strongest": null, "kinetic_energy_and_motion": "Zn 52%, F 48%; stretches Zn–F"}, {"frequency_cm-1": 285, "symmetry": "Bg", "area_percent_of_strongest": null, "kinetic_energy_and_motion": "F 99%; stretches Zn–F"}, {"frequency_cm-1": 285, "symmetry": "Ag", "area_percent_of_strongest": null, "kinetic_energy_and_motion": "F 95%; stretches Zn–F"}, {"frequency_cm-1": 297, "symmetry": "Ag", "area_percent_of_strongest": null, "kinetic_energy_and_motion": "F 92%"}, {"frequency_cm-1": 299, "symmetry": "Bg", "area_percent_of_strongest": null, "kinetic_energy_and_motion": "F 98%; stretches Zn–F"}, {"frequency_cm-1": 307, "symmetry": "Ag", "area_percent_of_strongest": null, "kinetic_energy_and_motion": "F 94%"}, {"frequency_cm-1": 323, "symmetry": "Ag", "area_percent_of_strongest": null, "kinetic_energy_and_motion": "F 92%"}, {"frequency_cm-1": 356, "symmetry": "Ag", "area_percent_of_strongest": null, "kinetic_energy_and_motion": "F 86%; stretches Zn–F"}, {"frequency_cm-1": 369, "symmetry": "Bg", "area_percent_of_strongest": null, "kinetic_energy_and_motion": "F 89%; stretches Zn–F"}, {"frequency_cm-1": 382, "symmetry": "Bg", "area_percent_of_strongest": null, "kinetic_energy_and_motion": "F 84%, Zn 16%; stretches Zn–F"}, {"frequency_cm-1": 392, "symmetry": "Ag", "area_percent_of_strongest": null, "kinetic_energy_and_motion": "F 78%, Zn 21%; stretches Zn–F"}, {"frequency_cm-1": 404, "symmetry": "Bg", "area_percent_of_strongest": null, "kinetic_energy_and_motion": "F 90%; stretches Zn–F"}, {"frequency_cm-1": 405, "symmetry": "Ag", "area_percent_of_strongest": null, "kinetic_energy_and_motion": "F 84%, Zn 15%; stretches Zn–F"}, {"frequency_cm-1": 419, "symmetry": "Ag", "area_percent_of_strongest": null, "kinetic_energy_and_motion": "F 97%; stretches Zn–F"}, {"frequency_cm-1": 457, "symmetry": "Ag", "area_percent_of_strongest": null, "kinetic_energy_and_motion": "F 78%, Zn 21%; stretches Zn–F"}, {"frequency_cm-1": 465, "symmetry": "Ag", "area_percent_of_strongest": null, "kinetic_energy_and_motion": "F 92%; stretches Zn–F"}, {"frequency_cm-1": 483, "symmetry": "Ag", "area_percent_of_strongest": null, "kinetic_energy_and_motion": "F 95%; stretches Zn–F"}, {"frequency_cm-1": 495, "symmetry": "Ag", "area_percent_of_strongest": null, "kinetic_energy_and_motion": "F 100%; stretches Zn–F"}], "optical_modes_by_where_symmetry_allows_them": {"Raman": "33Ag + 24Bg", "infrared": "23Au + 34Bu"}, "mean_electronic_permittivity": 2.46}, "structure": {"cell": {"a": 19.324, "b": 5.913, "c": 12.292, "beta": 128.49}, "sites": [["Ba", "4i", 0.1415, 0, 0.4029], ["Ba", "4i", 0.1582, 0, 0.8991], ["Ba", "4i", 0.3542, 0, 0.8469], ["Zn", "2a", 0, 0, 0], ["Zn", "4h", 0, 0.2436, 0.5], ["Zn", "4i", 0.278, 0, 0.2896], ["Zn", "4i", 0.4842, 0, 0.2199], ["F", "4i", 0.0921, 0, 0.5773], ["F", "4i", 0.1276, 0, 0.1588], ["F", "4i", 0.3553, 0, 0.08], ["F", "4i", 0.388, 0, 0.6704], ["F", "4i", 0.4109, 0, 0.4222], ["F", "8j", 0.0131, 0.2332, 0.6767], ["F", "8j", 0.0203, 0.2496, 0.9087], ["F", "8j", 0.2429, 0.2625, 0.6184], ["F", "8j", 0.2453, 0.2695, 0.8491]], "relaxed_in": "r²SCAN", "starting_structure": "a measured one from the Crystallography Open Database"}, "ground_state": {"method": "r²SCAN", "program": "dft", "energy_above_hull_meV_per_atom": 0, "magnetic_order": "none"}, "notes_on_the_results": {"notes": ["Its lines under 50 cm⁻¹ aren't counted among the strongest, in the shares or in the efficiencies. They lie close to the laser's own line, and their areas go nearly as the inverse square of an unsure frequency. As calculated, and in percent of the strongest line above 50 cm⁻¹, the area is 8 at 40 cm⁻¹.", "By the unsettled areas, the line of largest area above 50 cm⁻¹, at 419 cm⁻¹ and of symmetry Ag, has an efficiency of 8.43 × 10⁻⁹ per cm and steradian, and 16% of the area of all the lines above 50 cm⁻¹. Together, they have 51.2 × 10⁻⁹ per cm and steradian.", "No strongest line or area counts as a value, since the structure is unstable as calculated.", "In the vibration at 419 cm⁻¹, with the largest move of an atom taken as 0.1 Å, the first-order changes of length include −0.10 to +0.11 Å for Zn–F (1.94 to 2.28 Å long, and changing most at 2.00) and −0.08 to 0.00 Å for Ba–F (2.61 to 3.11 Å long, and changing most at 2.65).", "For the three strongest lines above 50 cm⁻¹ by the unsettled areas, the sites with at least 15% of the kinetic energy are: F9 (29%) in the Ag line at 419 cm⁻¹; F8 (46%) and F9 (19%) in the Bg line at 216 cm⁻¹; F3 (44%) in the Ag line at 186 cm⁻¹. An element's sites are numbered in the structure's order.", "An imaginary frequency means that in r²SCAN the crystal would distort along that vibration. Moving the atoms along the vibration at 41i cm⁻¹ would lower the space group to P-1.", "Its harmonic spectrum, by frozen waves, has a mode of 52i cm⁻¹ at the zone-boundary point q = (1, 0, 0), so the crystal may distort at 0 K, and all of this is for the undistorted structure."]}, "run_times": {"this_property": ["r²SCAN DFPT Γ-point phonons, permittivity and Born charges with their ground state (39 atoms, 24 k-points, further k-points of its own for the field's response): 2.6 min on 16 vCPUs (Intel Xeon).", "r²SCAN DFPT Raman tensors and χ⁽²⁾ with their ground state (39 atoms, 18 k-points, 32-point k-mesh for the density and further k-points of its own for the field's response): 3.2 min on 16 vCPUs (Intel Xeon).", "Together these used 93 vCPU-minutes."]}}